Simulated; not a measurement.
{"formula": "La5GaSe8", "space_group": "I-4", "property": "spin–orbit splittings at the band edges", "method": {"name": "r²SCAN with spin–orbit coupling", "program": "dft", "known_error": "In our tests on 11 semiconductors with no atom heavier than tellurium, r²SCAN's split-off energies were typically 5% under the measured ones (in Carrier and Wei, arXiv:cond-mat/0403409), while its gaps are usually too narrow, and its spin splittings have had only one test against measurement (Sakano et al., arXiv:1205.3005)."}, "notes": ["The bands, and so the gap, were made self-consistent with spin–orbit coupling, with no atom moved.", "Coordinates of k are in the reciprocal axes of the conventional cell.", "The remaining notes are on the crystal's structure and ground state.", "The gap in r²SCAN+rVV10 is typically 20 to 30% too narrow, by our tests."], "values": {"r²SCAN_gap_without_the_coupling_eV": 1.36, "r²SCAN_gap_with_the_coupling_eV": 1.36, "valence_top_at": "zone-boundary point k = (0.5, 0.5, 0)", "conduction_bottom_at": "Γ", "valence_spin_splitting_meV": 0, "valence_spin_splitting_coefficient_α_eV_Å": 0.08, "conduction_spin_splitting_meV": 0, "conduction_spin_splitting_coefficient_α_eV_Å": "under 0.05"}, "structure": {"cell": {"a": 9.078, "c": 9.039}, "sites": [["La", "2a", 0, 0, 0], ["La", "8g", 0.1309, 0.2482, 0.6206], ["Ga", "2c", 0, 0.5, 0.25], ["Se", "8g", 0.0747, 0.1718, 0.2983], ["Se", "8g", 0.0754, 0.321, 0.9409]], "relaxed_in": "r²SCAN+rVV10", "starting_structure": "a calculated one from the Alexandria database"}, "ground_state": {"method": "r²SCAN+rVV10", "program": "dft", "energy_above_hull_meV_per_atom": 37, "magnetic_order": "none"}, "notes_on_the_results": {"notes": ["Without the coupling, neither edge is a threefold level that lies clear of the other bands, so no split-off energy is given.", "Spins at the valence edge: the band's two branches lie within 1 meV of each other. Near the zone-boundary point k = (0.5, 0.5, 0) they part by 2αk, with a linear coefficient α of 0.08 eV Å along [3 −1 0] and under 0.05 across it. The spins mix Rashba's pattern with a radial one. Their component along any one axis makes up at most 65% of their squared length, with each direction of k weighted by its splitting squared. The points that are equivalent to it, or nearly, have other axes, and over them all the share is 40%. Rashba's pattern makes up 28% of the spins' squared length, with the same weights.", "Spins at the conduction edge: the band's two branches lie within 1 meV of each other. Near Γ they have no splitting that is linear in k, or one with a coefficient under 0.05 eV Å. The fit gives about 0.021, which is too small to be resolved here."]}, "run_times": {"this_property": ["r²SCAN single point, 2 runs (14 atoms): 14 s (3×3×3 k-mesh) and 26 s (96 k-points) on 4 vCPUs (AMD EPYC).", "r²SCAN single point with band energies (14 atoms, 3×3×3 k-mesh, bands at 44 k-points): 15 s on 16 vCPUs (AMD EPYC).", "r²SCAN single point with band energies (14 atoms, 3×3×3 k-mesh, bands at 8 k-points): 16 s on 4 vCPUs (AMD EPYC).", "r²SCAN+SOC single point with band energies (14 atoms, 3×3×3 k-mesh, with a search for the band edges over many further k-points): 62 s on 16 vCPUs (AMD EPYC).", "Together these used 24 vCPU-minutes."]}}